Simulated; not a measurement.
{"material": "amorphous La₀.₈Sr₀.₂O₁.₄ on GaN", "family": "amorphous insulators on GaN and silicon carbide", "design": {"channel": "GaN", "host": "La", "guest": "Sr", "share": 0.2, "nitrogen": 0}, "what": "one periodic stack of amorphous La₀.₈Sr₀.₂O₁.₄ and GaN(0001), with two interfaces", "formula": "Ga120La32Sr8H18N120O65", "method": "Quenched from the melt with the learned potential PET-MAD, and partly relaxed in r²SCAN with the channel's inner planes held. The barriers use this stack's line-up, HSE06 edges for the channel, and dielectric-dependent PBE0 edges for the vibrating glass. The channel is two mirrored halves, whose backs are capped with hydrogen and face each other across a gap.", "check_against_measurements": {"summary": "Barriers for holes were compared with 18 photoemission values from three groups, mostly of simple oxides on GaN. A change of insulator within one group's values was 0.63 eV off, against 1.03 eV for predicting no change, but among the metal oxides alone it was hardly better than predicting no change. Barriers for electrons failed the same check (1.6 eV off, no better than no change), and oxynitrides, the interface's own dipole and the other properties are unchecked.", "properties": {"barrier for holes": {"bar": "missed, with an error in a change of 0.63 eV, where 0.5 was allowed and predicting no change gives 1.03", "least_change_taken_as_resolved": "0.65 eV"}}, "failed": {"barrier for electrons": "an error in a change of 1.63 eV, against a bar of 0.50 and 1.60 for predicting no change"}}, "known_limit": "Against 12 measured cases on GaN and SiC, ten of this method's conduction edges were within about 0.8 eV, as often high as low. MgO's was about 3 eV too low, and that of an oxide of Al and Ti 1.5 eV too high. So a change in the barrier for electrons between insulators was no better than predicting none.", "caveats": ["By our own rule, a cell is partly crystallised if its cations' strongest Bragg peak is over half a perfect crystal's. Glassy ones have 0.15 to 0.4 of it, and some lie between.", "The hybrid's gaps of these glasses can miss those of real films by about 2 eV either way. Silica's is 9.9 eV against a measured 8.9 (Afanas'ev and Stesmans, 2000), and MgO's barriers on GaN are 2.3 eV for holes and 0.1 for electrons, against a measured 1.2 and 2.8 (Supardan and colleagues, 2019)."], "against_photoemission": "This very pair wasn't compared. In the check's La₂O₃ on GaN, the barrier for holes is 0.97 eV below one group's measured value. This design may miss by another amount.", "quench_ps": 13.8, "partly_crystallised": false, "strongest_bragg_peak_of_the_cations": 0.472, "barriers_ev": {"electrons": 2.112, "holes": -0.335}, "r2scan_gap_at_one_k_point_ev": 1.277, "largest_force_left_ev_angstrom": 0.144, "structure_from_learned_potential": {"lattice_angstrom": [[9.567, 5.524, 0.0], [-9.567, 5.524, 0.0], [0.0, 0.0, 49.926]], "sites_fractional": [["Ga", 0.0053, 0.4959, 0.5646], ["Ga", 0.1677, 0.8499, 0.5612], ["Ga", 0.0156, 0.9993, 0.5593], ["Ga", 0.1725, 0.3335, 0.5638], ["Ga", 0.3362, 0.6697, 0.5555], ["Ga", 0.3155, 0.1469, 0.559], ["Ga", 0.5029, 0.4961, 0.5628], ["Ga", 0.6738, 0.833, 0.562], ["Ga", 0.4987, 0.9973, 0.5635], ["Ga", 0.6663, 0.3283, 0.555], ["Ga", 0.8326, 0.6679, 0.5633], ["Ga", 0.8471, 0.1674, 0.5628], ["N", 0.1678, 0.674, 0.5516], ["N", 0.3396, 0.9974, 0.547], ["N", 0.1678, 0.1723, 0.5466], ["N", 0.3375, 0.5018, 0.5498], ["N", 0.5057, 0.8355, 0.5491], ["N", 0.4927, 0.321, 0.5498], ["N", 0.6661, 0.6624, 0.549], ["N", 0.8431, 0.9987, 0.5494], ["N", 0.6722, 0.1624, 0.5502], ["N", 0.8355, 0.4986, 0.5508], ["N", 0.9955, 0.8252, 0.5472], ["N", 0.0084, 0.3359, 0.5493], ["Ga", 0.1649, 0.6675, 0.51], ["Ga", 0.3344, 0.9994, 0.5086], ["Ga", 0.1661, 0.1678, 0.5084], ["Ga", 0.3333, 0.498, 0.5096], ["Ga", 0.5024, 0.8352, 0.5094], ["Ga", 0.4976, 0.3321, 0.5092], ["Ga", 0.6671, 0.6665, 0.5101], ["Ga", 0.8348, 0.9999, 0.51], ["Ga", 0.6675, 0.1639, 0.5097], ["Ga", 0.8359, 0.5024, 0.51], ["Ga", 0.9989, 0.8322, 0.5088], ["Ga", 0.0013, 0.3334, 0.5104], ["N", 0.0, 0.5, 0.4971], ["N", 0.1667, 0.8333, 0.4971], ["N", 0.0, 0.0, 0.4971], ["N", 0.1667, 0.3333, 0.4971], ["N", 0.3333, 0.6667, 0.4971], ["N", 0.3333, 0.1667, 0.4971], ["N", 0.5, 0.5, 0.4971], ["N", 0.6667, 0.8333, 0.4971], ["N", 0.5, 0.0, 0.4971], ["N", 0.6667, 0.3333, 0.4971], ["N", 0.8333, 0.6667, 0.4971], ["N", 0.8333, 0.1667, 0.4971], ["Ga", 0.0, 0.5, 0.4579], ["Ga", 0.1667, 0.8333, 0.4579], ["Ga", 0.0, 0.0, 0.4579], ["Ga", 0.1667, 0.3333, 0.4579], ["Ga", 0.3333, 0.6667, 0.4579], ["Ga", 0.3333, 0.1667, 0.4579], ["Ga", 0.5, 0.5, 0.4579], ["Ga", 0.6667, 0.8333, 0.4579], ["Ga", 0.5, 0.0, 0.4579], ["Ga", 0.6667, 0.3333, 0.4579], ["Ga", 0.8333, 0.6667, 0.4579], ["Ga", 0.8333, 0.1667, 0.4579], ["N", 0.1667, 0.6667, 0.4451], ["N", 0.3333, 1.0, 0.4451], ["N", 0.1667, 0.1667, 0.4451], ["N", 0.3333, 0.5, 0.4451], ["N", 0.5, 0.8333, 0.4451], ["N", 0.5, 0.3333, 0.4451], ["N", 0.6667, 0.6667, 0.4451], ["N", 0.8333, 1.0, 0.4451], ["N", 0.6667, 0.1667, 0.4451], ["N", 0.8333, 0.5, 0.4451], ["N", 0.0, 0.8333, 0.4451], ["N", 1.0, 0.3333, 0.4451], ["Ga", 0.1667, 0.6667, 0.4059], ["Ga", 0.3333, 1.0, 0.4059], ["Ga", 0.1667, 0.1667, 0.4059], ["Ga", 0.3333, 0.5, 0.4059], ["Ga", 0.5, 0.8333, 0.4059], ["Ga", 0.5, 0.3333, 0.4059], ["Ga", 0.6667, 0.6667, 0.4059], ["Ga", 0.8333, 1.0, 0.4059], ["Ga", 0.6667, 0.1667, 0.4059], ["Ga", 0.8333, 0.5, 0.4059], ["Ga", 0.0, 0.8333, 0.4059], ["Ga", 1.0, 0.3333, 0.4059], ["N", 0.0, 0.5, 0.3931], ["N", 0.1667, 0.8333, 0.3931], ["N", 0.0, 0.0, 0.3931], ["N", 0.1667, 0.3333, 0.3931], ["N", 0.3333, 0.6667, 0.3931], ["N", 0.3333, 0.1667, 0.3931], ["N", 0.5, 0.5, 0.3931], ["N", 0.6667, 0.8333, 0.3931], ["N", 0.5, 0.0, 0.3931], ["N", 0.6667, 0.3333, 0.3931], ["N", 0.8333, 0.6667, 0.3931], ["N", 0.8333, 0.1667, 0.3931], ["Ga", 0.0, 0.5, 0.3539], ["Ga", 0.1667, 0.8333, 0.3539], ["Ga", 0.0, 0.0, 0.3539], ["Ga", 0.1667, 0.3333, 0.3539], ["Ga", 0.3333, 0.6667, 0.3539], ["Ga", 0.3333, 0.1667, 0.3539], ["Ga", 0.5, 0.5, 0.3539], ["Ga", 0.6667, 0.8333, 0.3539], ["Ga", 0.5, 0.0, 0.3539], ["Ga", 0.6667, 0.3333, 0.3539], ["Ga", 0.8333, 0.6667, 0.3539], ["Ga", 0.8333, 0.1667, 0.3539], ["N", 0.1667, 0.6667, 0.3411], ["N", 0.3333, 1.0, 0.3411], ["N", 0.1667, 0.1667, 0.3411], ["N", 0.3333, 0.5, 0.3411], ["N", 0.5, 0.8333, 0.3411], ["N", 0.5, 0.3333, 0.3411], ["N", 0.6667, 0.6667, 0.3411], ["N", 0.8333, 1.0, 0.3411], ["N", 0.6667, 0.1667, 0.3411], ["N", 0.8333, 0.5, 0.3411], ["N", 0.0, 0.8333, 0.3411], ["N", 1.0, 0.3333, 0.3411], ["H", 0.3333, 1.0, 0.3207], ["H", 0.1667, 0.1667, 0.3207], ["H", 0.3333, 0.5, 0.3207], ["H", 0.5, 0.8333, 0.3207], ["H", 0.6667, 0.6667, 0.3207], ["H", 0.6667, 0.1667, 0.3207], ["H", 0.8333, 0.5, 0.3207], ["H", 0.0, 0.8333, 0.3207], ["H", 1.0, 0.3333, 0.3207], ["Ga", 0.9954, 0.4955, 0.9979], ["Ga", 0.1663, 0.8267, 0.9979], ["Ga", 0.0018, 0.0006, 0.9971], ["Ga", 0.172, 0.3376, 0.9973], ["Ga", 0.3448, 0.6731, 0.0002], ["Ga", 0.3279, 0.1618, 0.9996], ["Ga", 0.4985, 0.499, 0.0097], ["Ga", 0.6758, 0.8328, 0.9991], ["Ga", 0.5078, 0.0053, 0.9976], ["Ga", 0.663, 0.3428, 0.9986], ["Ga", 0.8346, 0.6654, 0.0113], ["Ga", 0.8395, 0.17, 0.0004], ["N", 0.1683, 0.6626, 0.0113], ["N", 0.3338, 0.9956, 0.0113], ["N", 0.1647, 0.1671, 0.0118], ["N", 0.3338, 0.5023, 0.0139], ["N", 0.5113, 0.8411, 0.0122], ["N", 0.4951, 0.3296, 0.0139], ["N", 0.6665, 0.6651, 0.0155], ["N", 0.8375, 0.0002, 0.0125], ["N", 0.6694, 0.1757, 0.0112], ["N", 0.833, 0.4972, 0.0139], ["N", 0.0032, 0.8344, 0.0128], ["N", 0.0068, 0.3377, 0.0125], ["Ga", 0.1663, 0.6659, 0.0511], ["Ga", 0.334, 0.999, 0.0511], ["Ga", 0.1661, 0.1673, 0.0511], ["Ga", 0.3295, 0.4997, 0.0532], ["Ga", 0.5018, 0.8353, 0.0515], ["Ga", 0.4994, 0.3298, 0.0533], ["Ga", 0.6659, 0.6688, 0.055], ["Ga", 0.8346, 0.0005, 0.0515], ["Ga", 0.6668, 0.1669, 0.0511], ["Ga", 0.8337, 0.4956, 0.0533], ["Ga", 0.0051, 0.8384, 0.0528], ["Ga", 0.0014, 0.334, 0.0514], ["N", 0.0, 0.5, 0.0648], ["N", 0.1667, 0.8333, 0.0648], ["N", 0.0, 0.0, 0.0648], ["N", 0.1667, 0.3333, 0.0648], ["N", 0.3333, 0.6667, 0.0648], ["N", 0.3333, 0.1667, 0.0648], ["N", 0.5, 0.5, 0.0648], ["N", 0.6667, 0.8333, 0.0648], ["N", 0.5, 0.0, 0.0648], ["N", 0.6667, 0.3333, 0.0648], ["N", 0.8333, 0.6667, 0.0648], ["N", 0.8333, 0.1667, 0.0648], ["Ga", 0.0, 0.5, 0.104], ["Ga", 0.1667, 0.8333, 0.104], ["Ga", 0.0, 0.0, 0.104], ["Ga", 0.1667, 0.3333, 0.104], ["Ga", 0.3333, 0.6667, 0.104], ["Ga", 0.3333, 0.1667, 0.104], ["Ga", 0.5, 0.5, 0.104], ["Ga", 0.6667, 0.8333, 0.104], ["Ga", 0.5, 0.0, 0.104], ["Ga", 0.6667, 0.3333, 0.104], ["Ga", 0.8333, 0.6667, 0.104], ["Ga", 0.8333, 0.1667, 0.104], ["N", 0.1667, 0.6667, 0.1169], ["N", 0.3333, 1.0, 0.1169], ["N", 0.1667, 0.1667, 0.1169], ["N", 0.3333, 0.5, 0.1169], ["N", 0.5, 0.8333, 0.1169], ["N", 0.5, 0.3333, 0.1169], ["N", 0.6667, 0.6667, 0.1169], ["N", 0.8333, 1.0, 0.1169], ["N", 0.6667, 0.1667, 0.1169], ["N", 0.8333, 0.5, 0.1169], ["N", 0.0, 0.8333, 0.1169], ["N", 1.0, 0.3333, 0.1169], ["Ga", 0.1667, 0.6667, 0.1561], ["Ga", 0.3333, 1.0, 0.1561], ["Ga", 0.1667, 0.1667, 0.1561], ["Ga", 0.3333, 0.5, 0.1561], ["Ga", 0.5, 0.8333, 0.1561], ["Ga", 0.5, 0.3333, 0.1561], ["Ga", 0.6667, 0.6667, 0.1561], ["Ga", 0.8333, 1.0, 0.1561], ["Ga", 0.6667, 0.1667, 0.1561], ["Ga", 0.8333, 0.5, 0.1561], ["Ga", 0.0, 0.8333, 0.1561], ["Ga", 1.0, 0.3333, 0.1561], ["N", 0.0, 0.5, 0.1689], ["N", 0.1667, 0.8333, 0.1689], ["N", 0.0, 0.0, 0.1689], ["N", 0.1667, 0.3333, 0.1689], ["N", 0.3333, 0.6667, 0.1689], ["N", 0.3333, 0.1667, 0.1689], ["N", 0.5, 0.5, 0.1689], ["N", 0.6667, 0.8333, 0.1689], ["N", 0.5, 0.0, 0.1689], ["N", 0.6667, 0.3333, 0.1689], ["N", 0.8333, 0.6667, 0.1689], ["N", 0.8333, 0.1667, 0.1689], ["Ga", 0.0, 0.5, 0.2081], ["Ga", 0.1667, 0.8333, 0.2081], ["Ga", 0.0, 0.0, 0.2081], ["Ga", 0.1667, 0.3333, 0.2081], ["Ga", 0.3333, 0.6667, 0.2081], ["Ga", 0.3333, 0.1667, 0.2081], ["Ga", 0.5, 0.5, 0.2081], ["Ga", 0.6667, 0.8333, 0.2081], ["Ga", 0.5, 0.0, 0.2081], ["Ga", 0.6667, 0.3333, 0.2081], ["Ga", 0.8333, 0.6667, 0.2081], ["Ga", 0.8333, 0.1667, 0.2081], ["N", 0.1667, 0.6667, 0.2209], ["N", 0.3333, 1.0, 0.2209], ["N", 0.1667, 0.1667, 0.2209], ["N", 0.3333, 0.5, 0.2209], ["N", 0.5, 0.8333, 0.2209], ["N", 0.5, 0.3333, 0.2209], ["N", 0.6667, 0.6667, 0.2209], ["N", 0.8333, 1.0, 0.2209], ["N", 0.6667, 0.1667, 0.2209], ["N", 0.8333, 0.5, 0.2209], ["N", 0.0, 0.8333, 0.2209], ["N", 1.0, 0.3333, 0.2209], ["H", 0.3333, 1.0, 0.2413], ["H", 0.1667, 0.1667, 0.2413], ["H", 0.3333, 0.5, 0.2413], ["H", 0.5, 0.8333, 0.2413], ["H", 0.6667, 0.6667, 0.2413], ["H", 0.6667, 0.1667, 0.2413], ["H", 0.8333, 0.5, 0.2413], ["H", 0.0, 0.8333, 0.2413], ["H", 1.0, 0.3333, 0.2413], ["Sr", 0.3359, 0.192, 0.6899], ["O", 0.7452, 0.3189, 0.8313], ["O", 0.7217, 0.5173, 0.7576], ["La", 0.0772, 0.9086, 0.7476], ["O", 0.3998, 0.3394, 0.7803], ["O", 0.0214, 0.4837, 0.6004], ["O", 0.2917, 0.0515, 0.7306], ["O", 0.3819, 0.6793, 0.9644], ["O", 0.544, 0.5969, 0.9163], ["O", 0.5256, 0.4276, 0.8436], ["Sr", 0.4534, 0.6657, 0.8113], ["La", 0.5753, 0.0757, 0.8126], ["O", 0.4504, 0.2183, 0.9115], ["O", 0.1219, 0.7704, 0.6446], ["La", 0.6726, 0.7058, 0.7531], ["O", 0.1876, 0.5676, 0.7314], ["La", 0.87, 0.9199, 0.8198], ["La", 0.3569, 0.8635, 0.6526], ["O", 0.6747, 0.8411, 0.5981], ["O", 0.3208, 0.3719, 0.7183], ["O", 0.2083, 0.3118, 0.5986], ["O", 0.5218, 0.4732, 0.5981], ["La", 0.9595, 0.5232, 0.7532], ["O", 0.1447, 0.6139, 0.8538], ["La", 0.6281, 0.6625, 0.6292], ["La", 0.0465, 0.2879, 0.6338], ["O", 0.3163, 0.7544, 0.6925], ["O", 0.6123, 0.665, 0.7059], ["O", 0.5846, 0.0538, 0.8619], ["La", 0.7298, 0.5121, 0.8115], ["O", 0.0084, 0.3392, 0.7691], ["O", 0.067, 0.9306, 0.796], ["La", 0.5102, 0.2725, 0.7491], ["O", 0.1111, 0.4072, 0.9067], ["O", 0.3843, 0.842, 0.8143], ["La", 0.3828, 0.5473, 0.6887], ["O", 0.4479, 0.6799, 0.7597], ["O", 0.6955, 0.7215, 0.7999], ["La", 0.2504, 0.4339, 0.7588], ["O", 0.3375, 0.1702, 0.9633], ["La", 0.7403, 0.2576, 0.9394], ["O", 0.4604, 0.0968, 0.6594], ["La", 0.0674, 0.5558, 0.6918], ["O", 0.7036, 0.7897, 0.9649], ["Sr", 0.3837, 0.825, 0.8666], ["Sr", 0.7433, 0.9072, 0.6902], ["La", 0.3147, 0.2637, 0.8202], ["O", 0.5818, 0.3279, 0.7046], ["O", 0.464, 0.4456, 0.6553], ["La", 0.5633, 0.2531, 0.869], ["O", 0.0052, 0.9737, 0.9607], ["O", 0.169, 0.1575, 0.6478], ["La", 0.1794, 0.5718, 0.9401], ["O", 0.5229, 0.0181, 0.9599], ["O", 0.8021, 0.0816, 0.804], ["La", 0.6695, 0.0178, 0.6231], ["O", 0.1688, 0.473, 0.6623], ["O", 0.8291, 0.1268, 0.6579], ["O", 0.8674, 0.1631, 0.5988], ["O", 0.1675, 0.7696, 0.7647], ["La", 0.4528, 0.3852, 0.9405], ["La", 0.3265, 0.9901, 0.937], ["La", 0.3664, 0.8159, 0.7372], ["O", 0.8455, 0.667, 0.8441], ["Sr", 0.8017, 0.1244, 0.7521], ["O", 0.0393, 0.2366, 0.8496], ["O", 0.8762, 0.3576, 0.717], ["O", 0.774, 0.3201, 0.8943], ["O", 0.2071, 0.3661, 0.961], ["La", 0.8081, 0.1206, 0.8744], ["O", 0.8598, 0.9186, 0.7388], ["La", 0.3725, 0.2752, 0.6244], ["La", 0.1477, 0.7725, 0.8112], ["O", 0.7577, 0.0483, 0.9164], ["O", 0.1435, 0.8026, 0.9609], ["La", 0.6948, 0.2098, 0.6878], ["O", 0.8576, 0.1828, 0.9645], ["Sr", 0.0157, 0.1673, 0.9364], ["O", 0.9619, 0.4891, 0.9614], ["O", 0.2368, 0.4373, 0.8108], ["La", 0.9286, 0.5802, 0.628], ["La", 0.969, 0.3365, 0.8139], ["O", 0.84, 0.4528, 0.6655], ["O", 0.8788, 0.702, 0.9076], ["La", 0.5667, 0.8271, 0.9348], ["La", 0.2187, 0.4614, 0.8662], ["O", 0.4487, 0.6514, 0.8605], ["O", 0.8175, 0.7295, 0.6567], ["O", 0.8542, 0.6991, 0.5992], ["Sr", 0.9327, 0.5614, 0.8771], ["O", 0.4024, 0.1264, 0.8321], ["O", 0.6504, 0.3926, 0.9632], ["O", 0.4733, 0.9919, 0.5992], ["O", 0.9616, 0.5506, 0.7995], ["La", 0.8905, 0.7357, 0.9489], ["La", 0.6598, 0.6647, 0.8744], ["O", 0.6085, 0.1615, 0.7693], ["O", 0.9689, 0.6842, 0.717], ["O", 0.3451, 0.8037, 0.9151], ["O", 0.1652, 1.0, 0.5852], ["Sr", 0.0261, 0.917, 0.6316], ["La", 0.7493, 0.5631, 0.6951], ["O", 0.6288, 0.0102, 0.7142], ["O", 0.7661, 0.8957, 0.8605], ["O", 0.5558, 0.8104, 0.6509]]}, "structure_after_r2scan": {"lattice_angstrom": [[9.567, 5.524, 0.0], [-9.567, 5.524, 0.0], [0.0, 0.0, 49.926]], "sites_fractional": [["Ga", 0.0011, 0.4932, 0.5644], ["Ga", 0.1657, 0.8504, 0.5619], ["Ga", 0.0148, 0.9993, 0.5605], ["Ga", 0.1687, 0.3321, 0.5644], ["Ga", 0.3354, 0.6694, 0.5564], ["Ga", 0.3134, 0.1465, 0.5601], ["Ga", 0.5018, 0.4937, 0.5645], ["Ga", 0.67, 0.831, 0.5627], ["Ga", 0.4949, 0.9985, 0.5632], ["Ga", 0.6635, 0.3286, 0.5563], ["Ga", 0.8316, 0.6706, 0.5633], ["Ga", 0.8437, 0.1658, 0.5634], ["N", 0.1659, 0.6726, 0.5518], ["N", 0.3356, 0.9972, 0.5468], ["N", 0.1662, 0.1718, 0.5468], ["N", 0.3366, 0.5013, 0.5503], ["N", 0.5032, 0.8361, 0.549], ["N", 0.4906, 0.3205, 0.5497], ["N", 0.663, 0.661, 0.5493], ["N", 0.8408, 0.9965, 0.5499], ["N", 0.6703, 0.1633, 0.5501], ["N", 0.8328, 0.499, 0.5507], ["N", 0.9954, 0.8267, 0.547], ["N", 0.0051, 0.3338, 0.5491], ["Ga", 0.1648, 0.6679, 0.5105], ["Ga", 0.3339, 0.9996, 0.5089], ["Ga", 0.166, 0.1676, 0.509], ["Ga", 0.3335, 0.498, 0.5104], ["Ga", 0.5021, 0.8353, 0.5098], ["Ga", 0.4971, 0.3318, 0.5099], ["Ga", 0.6664, 0.6661, 0.5107], ["Ga", 0.8348, 0.9995, 0.5107], ["Ga", 0.6675, 0.1646, 0.5102], ["Ga", 0.835, 0.5022, 0.5104], ["Ga", 0.999, 0.8326, 0.5091], ["Ga", 0.001, 0.3329, 0.5106], ["N", 0.0, 0.5, 0.4971], ["N", 0.1667, 0.8333, 0.4971], ["N", 0.0, 0.0, 0.4971], ["N", 0.1667, 0.3333, 0.4971], ["N", 0.3333, 0.6667, 0.4971], ["N", 0.3333, 0.1667, 0.4971], ["N", 0.5, 0.5, 0.4971], ["N", 0.6667, 0.8333, 0.4971], ["N", 0.5, 0.0, 0.4971], ["N", 0.6667, 0.3333, 0.4971], ["N", 0.8333, 0.6667, 0.4971], ["N", 0.8333, 0.1667, 0.4971], ["Ga", 0.0, 0.5, 0.4579], ["Ga", 0.1667, 0.8333, 0.4579], ["Ga", 0.0, 0.0, 0.4579], ["Ga", 0.1667, 0.3333, 0.4579], ["Ga", 0.3333, 0.6667, 0.4579], ["Ga", 0.3333, 0.1667, 0.4579], ["Ga", 0.5, 0.5, 0.4579], ["Ga", 0.6667, 0.8333, 0.4579], ["Ga", 0.5, 0.0, 0.4579], ["Ga", 0.6667, 0.3333, 0.4579], ["Ga", 0.8333, 0.6667, 0.4579], ["Ga", 0.8333, 0.1667, 0.4579], ["N", 0.1667, 0.6667, 0.4451], ["N", 0.3333, 1.0, 0.4451], ["N", 0.1667, 0.1667, 0.4451], ["N", 0.3333, 0.5, 0.4451], ["N", 0.5, 0.8333, 0.4451], ["N", 0.5, 0.3333, 0.4451], ["N", 0.6667, 0.6667, 0.4451], ["N", 0.8333, 1.0, 0.4451], ["N", 0.6667, 0.1667, 0.4451], ["N", 0.8333, 0.5, 0.4451], ["N", 0.0, 0.8333, 0.4451], ["N", 1.0, 0.3333, 0.4451], ["Ga", 0.1667, 0.6667, 0.4059], ["Ga", 0.3333, 1.0, 0.4059], ["Ga", 0.1667, 0.1667, 0.4059], ["Ga", 0.3333, 0.5, 0.4059], ["Ga", 0.5, 0.8333, 0.4059], ["Ga", 0.5, 0.3333, 0.4059], ["Ga", 0.6667, 0.6667, 0.4059], ["Ga", 0.8333, 1.0, 0.4059], ["Ga", 0.6667, 0.1667, 0.4059], ["Ga", 0.8333, 0.5, 0.4059], ["Ga", 0.0, 0.8333, 0.4059], ["Ga", 1.0, 0.3333, 0.4059], ["N", 0.0, 0.5, 0.3931], ["N", 0.1667, 0.8333, 0.3931], ["N", 0.0, 0.0, 0.3931], ["N", 0.1667, 0.3333, 0.3931], ["N", 0.3333, 0.6667, 0.3931], ["N", 0.3333, 0.1667, 0.3931], ["N", 0.5, 0.5, 0.3931], ["N", 0.6667, 0.8333, 0.3931], ["N", 0.5, 0.0, 0.3931], ["N", 0.6667, 0.3333, 0.3931], ["N", 0.8333, 0.6667, 0.3931], ["N", 0.8333, 0.1667, 0.3931], ["Ga", 0.0, 0.5, 0.3539], ["Ga", 0.1667, 0.8333, 0.3539], ["Ga", 0.0, 0.0, 0.3539], ["Ga", 0.1667, 0.3333, 0.3539], ["Ga", 0.3333, 0.6667, 0.3539], ["Ga", 0.3333, 0.1667, 0.3539], ["Ga", 0.5, 0.5, 0.3539], ["Ga", 0.6667, 0.8333, 0.3539], ["Ga", 0.5, 0.0, 0.3539], ["Ga", 0.6667, 0.3333, 0.3539], ["Ga", 0.8333, 0.6667, 0.3539], ["Ga", 0.8333, 0.1667, 0.3539], ["N", 0.1667, 0.6667, 0.3411], ["N", 0.3333, 1.0, 0.3411], ["N", 0.1667, 0.1667, 0.3411], ["N", 0.3333, 0.5, 0.3411], ["N", 0.5, 0.8333, 0.3411], ["N", 0.5, 0.3333, 0.3411], ["N", 0.6667, 0.6667, 0.3411], ["N", 0.8333, 1.0, 0.3411], ["N", 0.6667, 0.1667, 0.3411], ["N", 0.8333, 0.5, 0.3411], ["N", 0.0, 0.8333, 0.3411], ["N", 1.0, 0.3333, 0.3411], ["H", 0.3333, 1.0, 0.3207], ["H", 0.1667, 0.1667, 0.3207], ["H", 0.3333, 0.5, 0.3207], ["H", 0.5, 0.8333, 0.3207], ["H", 0.6667, 0.6667, 0.3207], ["H", 0.6667, 0.1667, 0.3207], ["H", 0.8333, 0.5, 0.3207], ["H", 0.0, 0.8333, 0.3207], ["H", 1.0, 0.3333, 0.3207], ["Ga", 0.9943, 0.4978, 0.9984], ["Ga", 0.1663, 0.8291, 0.9986], ["Ga", 0.0011, 0.0026, 0.9968], ["Ga", 0.1709, 0.3368, 0.997], ["Ga", 0.3412, 0.6727, 0.9993], ["Ga", 0.3287, 0.164, 0.0004], ["Ga", 0.4998, 0.5009, 0.0084], ["Ga", 0.6736, 0.836, 0.9986], ["Ga", 0.505, 0.0069, 0.997], ["Ga", 0.6609, 0.3447, 0.9983], ["Ga", 0.8338, 0.666, 0.0102], ["Ga", 0.8385, 0.1723, 0.0], ["N", 0.1672, 0.664, 0.012], ["N", 0.3333, 0.9971, 0.012], ["N", 0.1638, 0.1675, 0.0123], ["N", 0.3344, 0.5034, 0.0134], ["N", 0.5081, 0.8413, 0.0119], ["N", 0.495, 0.3318, 0.0146], ["N", 0.6668, 0.6679, 0.015], ["N", 0.8365, 0.0024, 0.0124], ["N", 0.6681, 0.1768, 0.0112], ["N", 0.831, 0.498, 0.0144], ["N", 0.0018, 0.8356, 0.0129], ["N", 0.007, 0.3396, 0.0126], ["Ga", 0.1664, 0.666, 0.051], ["Ga", 0.3342, 0.9991, 0.051], ["Ga", 0.1656, 0.1672, 0.051], ["Ga", 0.3298, 0.4998, 0.0525], ["Ga", 0.5013, 0.8355, 0.0509], ["Ga", 0.4995, 0.3307, 0.0531], ["Ga", 0.6659, 0.6688, 0.0542], ["Ga", 0.8345, 0.0009, 0.0511], ["Ga", 0.6665, 0.1673, 0.0506], ["Ga", 0.8334, 0.4962, 0.0531], ["Ga", 0.0044, 0.8381, 0.0524], ["Ga", 0.0016, 0.3342, 0.0511], ["N", 0.0, 0.5, 0.0648], ["N", 0.1667, 0.8333, 0.0648], ["N", 0.0, 0.0, 0.0648], ["N", 0.1667, 0.3333, 0.0648], ["N", 0.3333, 0.6667, 0.0648], ["N", 0.3333, 0.1667, 0.0648], ["N", 0.5, 0.5, 0.0648], ["N", 0.6667, 0.8333, 0.0648], ["N", 0.5, 0.0, 0.0648], ["N", 0.6667, 0.3333, 0.0648], ["N", 0.8333, 0.6667, 0.0648], ["N", 0.8333, 0.1667, 0.0648], ["Ga", 0.0, 0.5, 0.104], ["Ga", 0.1667, 0.8333, 0.104], ["Ga", 0.0, 0.0, 0.104], ["Ga", 0.1667, 0.3333, 0.104], ["Ga", 0.3333, 0.6667, 0.104], ["Ga", 0.3333, 0.1667, 0.104], ["Ga", 0.5, 0.5, 0.104], ["Ga", 0.6667, 0.8333, 0.104], ["Ga", 0.5, 0.0, 0.104], ["Ga", 0.6667, 0.3333, 0.104], ["Ga", 0.8333, 0.6667, 0.104], ["Ga", 0.8333, 0.1667, 0.104], ["N", 0.1667, 0.6667, 0.1169], ["N", 0.3333, 1.0, 0.1169], ["N", 0.1667, 0.1667, 0.1169], ["N", 0.3333, 0.5, 0.1169], ["N", 0.5, 0.8333, 0.1169], ["N", 0.5, 0.3333, 0.1169], ["N", 0.6667, 0.6667, 0.1169], ["N", 0.8333, 1.0, 0.1169], ["N", 0.6667, 0.1667, 0.1169], ["N", 0.8333, 0.5, 0.1169], ["N", 0.0, 0.8333, 0.1169], ["N", 1.0, 0.3333, 0.1169], ["Ga", 0.1667, 0.6667, 0.1561], ["Ga", 0.3333, 1.0, 0.1561], ["Ga", 0.1667, 0.1667, 0.1561], ["Ga", 0.3333, 0.5, 0.1561], ["Ga", 0.5, 0.8333, 0.1561], ["Ga", 0.5, 0.3333, 0.1561], ["Ga", 0.6667, 0.6667, 0.1561], ["Ga", 0.8333, 1.0, 0.1561], ["Ga", 0.6667, 0.1667, 0.1561], ["Ga", 0.8333, 0.5, 0.1561], ["Ga", 0.0, 0.8333, 0.1561], ["Ga", 1.0, 0.3333, 0.1561], ["N", 0.0, 0.5, 0.1689], ["N", 0.1667, 0.8333, 0.1689], ["N", 0.0, 0.0, 0.1689], ["N", 0.1667, 0.3333, 0.1689], ["N", 0.3333, 0.6667, 0.1689], ["N", 0.3333, 0.1667, 0.1689], ["N", 0.5, 0.5, 0.1689], ["N", 0.6667, 0.8333, 0.1689], ["N", 0.5, 0.0, 0.1689], ["N", 0.6667, 0.3333, 0.1689], ["N", 0.8333, 0.6667, 0.1689], ["N", 0.8333, 0.1667, 0.1689], ["Ga", 0.0, 0.5, 0.2081], ["Ga", 0.1667, 0.8333, 0.2081], ["Ga", 0.0, 0.0, 0.2081], ["Ga", 0.1667, 0.3333, 0.2081], ["Ga", 0.3333, 0.6667, 0.2081], ["Ga", 0.3333, 0.1667, 0.2081], ["Ga", 0.5, 0.5, 0.2081], ["Ga", 0.6667, 0.8333, 0.2081], ["Ga", 0.5, 0.0, 0.2081], ["Ga", 0.6667, 0.3333, 0.2081], ["Ga", 0.8333, 0.6667, 0.2081], ["Ga", 0.8333, 0.1667, 0.2081], ["N", 0.1667, 0.6667, 0.2209], ["N", 0.3333, 1.0, 0.2209], ["N", 0.1667, 0.1667, 0.2209], ["N", 0.3333, 0.5, 0.2209], ["N", 0.5, 0.8333, 0.2209], ["N", 0.5, 0.3333, 0.2209], ["N", 0.6667, 0.6667, 0.2209], ["N", 0.8333, 1.0, 0.2209], ["N", 0.6667, 0.1667, 0.2209], ["N", 0.8333, 0.5, 0.2209], ["N", 0.0, 0.8333, 0.2209], ["N", 1.0, 0.3333, 0.2209], ["H", 0.3333, 1.0, 0.2413], ["H", 0.1667, 0.1667, 0.2413], ["H", 0.3333, 0.5, 0.2413], ["H", 0.5, 0.8333, 0.2413], ["H", 0.6667, 0.6667, 0.2413], ["H", 0.6667, 0.1667, 0.2413], ["H", 0.8333, 0.5, 0.2413], ["H", 0.0, 0.8333, 0.2413], ["H", 1.0, 0.3333, 0.2413], ["Sr", 0.2776, 0.1913, 0.6918], ["O", 0.6841, 0.3113, 0.8322], ["O", 0.6651, 0.5098, 0.7579], ["La", 0.0176, 0.9072, 0.7482], ["O", 0.3433, 0.3382, 0.7789], ["O", 0.0019, 0.4715, 0.5999], ["O", 0.2389, 0.0471, 0.7315], ["O", 0.364, 0.6761, 0.9635], ["O", 0.5373, 0.6021, 0.9152], ["O", 0.4631, 0.4212, 0.8433], ["Sr", 0.3831, 0.6564, 0.8103], ["La", 0.511, 0.0648, 0.8132], ["O", 0.3785, 0.2139, 0.9101], ["O", 0.0848, 0.7618, 0.6468], ["La", 0.6083, 0.6937, 0.7534], ["O", 0.1323, 0.574, 0.7303], ["La", 0.8078, 0.9106, 0.8189], ["La", 0.3259, 0.8759, 0.6532], ["O", 0.6523, 0.8287, 0.5983], ["O", 0.2587, 0.3722, 0.7171], ["O", 0.194, 0.3107, 0.5991], ["O", 0.5227, 0.4629, 0.5992], ["La", 0.9041, 0.5238, 0.7528], ["O", 0.0836, 0.6013, 0.8537], ["La", 0.5892, 0.6543, 0.6317], ["La", 0.0247, 0.287, 0.6347], ["O", 0.2778, 0.7664, 0.6925], ["O", 0.5614, 0.6624, 0.7059], ["O", 0.5169, 0.0455, 0.8634], ["La", 0.6673, 0.5019, 0.8107], ["O", 0.945, 0.3305, 0.7669], ["O", 0.0099, 0.9312, 0.7969], ["La", 0.4562, 0.2626, 0.7493], ["O", 0.0755, 0.4051, 0.9088], ["O", 0.3187, 0.8339, 0.8154], ["La", 0.332, 0.5538, 0.6885], ["O", 0.3876, 0.6785, 0.7595], ["O", 0.6266, 0.7092, 0.8006], ["La", 0.188, 0.4281, 0.7572], ["O", 0.3446, 0.1743, 0.9648], ["La", 0.7361, 0.263, 0.9391], ["O", 0.4048, 0.1116, 0.6557], ["La", 0.0254, 0.5819, 0.6903], ["O", 0.6918, 0.7953, 0.9643], ["Sr", 0.3187, 0.8154, 0.8671], ["Sr", 0.7022, 0.9066, 0.6911], ["La", 0.2518, 0.2557, 0.8186], ["O", 0.5255, 0.3209, 0.7046], ["O", 0.4173, 0.4489, 0.6558], ["La", 0.5021, 0.247, 0.8685], ["O", 0.0042, 0.9782, 0.9607], ["O", 0.1319, 0.1534, 0.6487], ["La", 0.1627, 0.5938, 0.938], ["O", 0.5154, 0.0208, 0.96], ["O", 0.7405, 0.0751, 0.8051], ["La", 0.6501, 0.0103, 0.6229], ["O", 0.1157, 0.4796, 0.6617], ["O", 0.7943, 0.1325, 0.6574], ["O", 0.8538, 0.1534, 0.599], ["O", 0.1069, 0.7675, 0.7654], ["La", 0.429, 0.3877, 0.9403], ["La", 0.3117, 0.998, 0.9365], ["La", 0.3066, 0.8185, 0.7387], ["O", 0.7842, 0.6611, 0.8436], ["Sr", 0.7392, 0.1086, 0.7532], ["O", 0.9733, 0.2293, 0.8498], ["O", 0.8238, 0.3872, 0.7132], ["O", 0.7174, 0.3139, 0.8954], ["O", 0.208, 0.3562, 0.9611], ["La", 0.7475, 0.1121, 0.8729], ["O", 0.7974, 0.9127, 0.7414], ["La", 0.3498, 0.2639, 0.6276], ["La", 0.0831, 0.7669, 0.8117], ["O", 0.7374, 0.0588, 0.9167], ["O", 0.1435, 0.8083, 0.9623], ["La", 0.6552, 0.2196, 0.6861], ["O", 0.8604, 0.1915, 0.9646], ["Sr", 0.0073, 0.1711, 0.9345], ["O", 0.9555, 0.5019, 0.9629], ["O", 0.17, 0.426, 0.8093], ["La", 0.9057, 0.5701, 0.6262], ["La", 0.9092, 0.3295, 0.8126], ["O", 0.7787, 0.4593, 0.6614], ["O", 0.9399, 0.7174, 0.9102], ["La", 0.5544, 0.8339, 0.9341], ["La", 0.1544, 0.4471, 0.8656], ["O", 0.3799, 0.6408, 0.8597], ["O", 0.7763, 0.7531, 0.6584], ["O", 0.8589, 0.7119, 0.5987], ["Sr", 0.872, 0.5496, 0.8748], ["O", 0.3442, 0.1242, 0.8315], ["O", 0.6443, 0.3988, 0.964], ["O", 0.4633, 0.0005, 0.5985], ["O", 0.8999, 0.5427, 0.7998], ["La", 0.8909, 0.7359, 0.9487], ["La", 0.5859, 0.6498, 0.8697], ["O", 0.5431, 0.1393, 0.7692], ["O", 0.9175, 0.6967, 0.7179], ["O", 0.3313, 0.8099, 0.9159], ["O", 0.1633, 0.0008, 0.5857], ["Sr", 0.9883, 0.9102, 0.6341], ["La", 0.6974, 0.5564, 0.6962], ["O", 0.5931, 0.026, 0.7117], ["O", 0.704, 0.8876, 0.8603], ["O", 0.5105, 0.8075, 0.65]]}, "definitions": "The barrier for holes is the channel's valence edge less the insulator's, and that for electrons is the insulator's conduction edge less the channel's. By our own rule, the glass's valence edge passes over one filled level for every 20 anions, which in oxides usually puts it 0.2 to 0.7 eV under the highest, and with nitrogen can put it further. Its conduction edge passes over up to as many empty levels that are spread over fewer than ten atoms.", "run_times": ["r²SCAN and HSE06 on the channel's crystal (4 atoms): 11 s on 16 vCPUs (Intel Xeon).", "melt, quench and vibrations of the glass with PET-MAD, 6 runs (96 atoms): 636 to 1,810 s each on 4 vCPUs (AMD EPYC, Intel Xeon).", "r²SCAN relaxation of the glass in the DFT code, 6 runs (96 atoms): 175 to 1,143 s each on 16 vCPUs (Intel Xeon).", "levels of the glass in the DFT code, once with HSE06 and twice with dielectric-dependent PBE0, 6 runs (96 atoms): 514 to 843 s each on 16 vCPUs (Intel Xeon).", "melt and quench of the insulator on the channel with PET-MAD, 10 runs (273 atoms): 1,053 to 2,240 s each on 16 vCPUs (AMD EPYC).", "r²SCAN relaxation of the stack in the DFT code, 10 runs (363 atoms): 537 to 1,832 s each on 16 vCPUs (AMD EPYC, Intel Xeon)."]}